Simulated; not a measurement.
{"formula": "C10H10BrNO3S", "space_group": "P-1", "property": "orbital make-up of the electronic states", "method": {"name": "r²SCAN+rVV10, with Löwdin's projections of the states", "program": "our DFT code", "known_error": "In our tests on 61 crystals, our DFT code and VASP agreed within 0.05 eV on a centre and 1 point on a share nine times in ten, but another choice of orbitals often changes a share by 10 to 60% of itself, and typically moves a centre by 0.1 eV, or by 0.3 for an early metal's d and 0.7 for a metal's p."}, "notes": ["Our DFT code projects the states on free atoms' orbitals, made orthogonal by Löwdin's method, and our own script averages over energy, so counts and shares are approximate.", "A shell's centre is the mean energy of the middle 80% of its filled states, over all its element's atoms, and its marks are the means around their 10% and 90% points. Its count includes its share of the bonds, so a formally empty shell has one too.", "Energies are from the valence-band top, and states are counted down to −12 eV. A shell may have gaps between its marks, so its centre is a mean and needn't be a level. Weight in a distant band can pull a mark far out, and the centre too.", "The shares of the highest filled and the lowest empty state are means over any states that are degenerate with them. Those within 0.3 eV can differ, since a flatter band nearby can outweigh that state.", "The rest of the states lies in shells that aren't named, such as most elements' outer s, or in no orbital, as between the atoms.", "These states are calculated without spin–orbit coupling, which would split Br 4p.", "The remaining notes are on the crystal's structure and ground state.", "In a crystal of molecules, the gap in r²SCAN+rVV10 was typically 35 to 45% narrower than by G₀W₀ in our tests."], "caution": "Some of these results are doubtful; see the notes after them.", "structure": {"cell": {"a": 7.549, "b": 7.875, "c": 10.408, "alpha": 85.9, "beta": 76.13, "gamma": 64.1}, "sites": [["C", "2i", 0.139, 0.0838, 0.2106], ["C", "2i", 0.192, 0.3206, 0.6779], ["C", "2i", 0.2017, 0.1583, 0.6252], ["C", "2i", 0.2268, 0.454, 0.597], ["C", "2i", 0.2522, 0.1276, 0.4894], ["C", "2i", 0.2766, 0.4252, 0.4592], ["C", "2i", 0.2947, 0.2575, 0.4039], ["C", "2i", 0.3051, 0.5759, 0.3788], ["C", "2i", 0.3515, 0.0534, 0.2103], ["C", "2i", 0.3583, 0.5498, 0.2292], ["H", "2i", 0.0457, 0.0989, 0.3109], ["H", "2i", 0.0644, 0.21, 0.1578], ["H", "2i", 0.1457, 0.9635, 0.1602], ["H", "2i", 0.1753, 0.0531, 0.6893], ["H", "2i", 0.2186, 0.5816, 0.6365], ["H", "2i", 0.2205, 0.6013, 0.192], ["H", "2i", 0.2619, -0.001, 0.4515], ["H", "2i", 0.4275, 0.9292, 0.2648], ["H", "2i", 0.4427, 0.0311, 0.1094], ["H", "2i", 0.4472, 0.6253, 0.1826], ["O", "2i", 0.2828, 0.7226, 0.4269], ["O", "2i", 0.3105, 0.7557, 0.7812], ["O", "2i", 0.4886, 0.7177, 0.9599], ["N", "2i", 0.3517, 0.2203, 0.267], ["S", "2i", 0.4972, 0.6893, 0.8234], ["Br", "2i", 0.1334, 0.3539, 0.8652]], "relaxed_in": "r²SCAN+rVV10", "starting_structure": "a measured one from the Crystallography Open Database"}, "values": {"filled_shells": {"C 2p": {"electrons_per_atom": 2.8, "centre_eV": -5.23, "lower_mark_eV": -9.7, "upper_mark_eV": -1.6}, "H 1s": {"electrons_per_atom": 0.7, "centre_eV": -5.57, "lower_mark_eV": -10.2, "upper_mark_eV": -2.9}, "O 2p": {"electrons_per_atom": 4.7, "centre_eV": -3.83, "lower_mark_eV": -7.2, "upper_mark_eV": -1.3}, "N 2p": {"electrons_per_atom": 3.6, "centre_eV": -5.27, "lower_mark_eV": -11.0, "upper_mark_eV": -0.4}, "S 3p": {"electrons_per_atom": 1.5, "centre_eV": -7.45, "lower_mark_eV": -10.3, "upper_mark_eV": -4.5}, "Br 4p": {"electrons_per_atom": 5.0, "centre_eV": -2.48, "lower_mark_eV": -5.6, "upper_mark_eV": -1.2}}, "shares_within_0.3_eV_of_the_valence_band_top_percent": {"C 2p": 50, "N 2p": 26, "Br 4p": 13, "O 2p": 7, "H 1s": 2, "the rest": 2}, "shares_within_0.3_eV_of_the_conduction_band_bottom_percent": {"C 2p": 71, "O 2p": 19, "H 1s": 3, "N 2p": 1, "S 3p": 1, "the rest": 4}, "shares_of_the_highest_filled_state_percent": {"C 2p": 50, "N 2p": 24, "Br 4p": 16, "O 2p": 6, "H 1s": 2, "the rest": 2}, "shares_of_the_lowest_empty_state_percent": {"C 2p": 70, "O 2p": 21, "H 1s": 3, "S 3p": 1, "N 2p": 1, "the rest": 4}}, "ground_state": {"method": "r²SCAN+rVV10", "program": "our DFT code", "energy_above_hull_meV_per_atom": 287, "magnetic_order": "none"}, "notes_on_the_results": {"notes": ["What a shell has below the lowest energy that is counted, as in the 2s bands of N, O and F, is left out, so its count can be short. That limit may run through a band here, so the marks and centres of H 1s, N 2p and S 3p may depend on it.", "The remaining notes are on the crystal's structure and ground state.", "Its volume ends 6% smaller than in the measured structure from which it began. The calculation leaves out thermal and zero-point expansion."]}, "run_times": {"this_property": ["Our DFT code, r²SCAN+rVV10 single point with density of states (52 atoms, 48 k-points, 432-point k-mesh for the density of states): 1.9 min on 16 vCPUs (AMD EPYC)."]}}